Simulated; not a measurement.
{"formula": "YScInGa", "space_group": "P4mm", "property": "optical response and colour of a metal", "method": {"name": "r²SCAN", "program": "dft", "known_error": "In our tests on 21 metals, its reflectance near 633 nm missed the measured one by 4 percentage points in the median, but by 19 to 28 in copper, TiN and AuAl₂, and in an earlier test by 38 in VN."}, "notes": ["The spectrum is that of independent particles, without local fields or spin–orbit coupling. The free electrons' damping isn't calculated, but taken as 0.1 eV. The transitions between bands are smeared by 0.1 eV, and their lifetimes, which would smooth peaks and dips, are left out.", "A reflectance is a flat surface's at normal incidence, and the colour is that of its mirror reflection in daylight. They and ε are means over polarisations. The film is free-standing and has that mean ε, and the sunlight is AM1.5G. The sphere is far smaller than the wavelength, and a value for a range is a mean over photon energy.", "The lowest plasmon is taken as the first energy at which ε₁ rises through zero with an ε₂ under 2, or under 5 if that zero is sharp. The strongest peak of energy loss can lie far higher. Over 8 eV ε₁ often grazes zero, so the plasmon can be many eV wide, and another zero could have counted. Its energy hasn't been tested against measurement."], "values": {"unscreened_plasma_energy_of_free_electrons_eV": 3.83, "least_unscreened_plasma_energy_over_polarisations_eV": 3.73, "polarisation_of_plasmon_and_onset": "none, as they are those of the mean ε", "lowest_plasmon_eV": 13.17, "interband_onset_eV": null, "reflectance_percent": {"450 nm": 59, "550 nm": 58, "633 nm": 58, "650 nm": 58}, "permittivity_at_633_nm": {"ε1": -0.59, "ε2": 25}, "interband_ε2": {"0.5 eV": 20, "0.75 eV": 26, "1 eV": 39, "1.25 eV": 39, "1.5 eV": 29, "2 eV": 24, "3 eV": 13, "5 eV": 8.1}, "plasmonic_quality_−ε1/ε2_at_633_nm": 0.02, "colour_CIELAB": {"L*": 81, "a*": 0, "b*": -1, "C*": 1}, "sunlight_absorbed_by_an_opaque_piece_percent": 41, "daylight_through_a_10_nm_film_percent": 19, "width_of_hyperbolic_range_eV": 0.0, "absorption_of_a_small_sphere_in_water_um2_per_um3": {"400 to 700 nm": 14, "700 to 1350 nm": 4.4}, "mean_interband_ε2_from_800_to_2500_nm": 32}, "structure": {"cell": {"a": 3.529, "c": 7.228}, "sites": [["Y", "1a", 0, 0, 0], ["Sc", "1a", 0, 0, 0.4678], ["In", "1b", 0.5, 0.5, 0.7144], ["Ga", "1b", 0.5, 0.5, 0.2548]], "relaxed_in": "r²SCAN", "starting_structure": "a calculated one from the Alexandria database"}, "ground_state": {"method": "r²SCAN", "program": "dft", "energy_above_hull_meV_per_atom": 86, "magnetic_order": "none"}, "notes_on_the_results": {"notes": ["The free electrons' plasma energy is 3.83 eV (3.9 across c and 3.7 along c). The mean ε₁ first rises through zero at 0.60 eV, but with an ε₂ of 27 that is too damped to count as a plasmon. The lowest zero that is sharp, or has little loss, is the plasmon at 13.17 eV.", "Up to 8 eV, the mean ε₂ of the transitions between bands has local peaks of 39 at 1.1 eV, 8.4 at 5.5 eV and 3.2 at 7.7 eV. It is already over 1 at 0.3 eV, the lowest energy that is looked at, so no onset is given. A clear window, in which it stays under 1 just above the plasmon, is looked for only where the plasmon lies under 5 eV.", "At 633 nm, by axis, ε is 0.76 + 25i across c and −3.3 + 24i along c. Depending on the polarisation, it reflects 57% across c and 59% along c, a contrast of 2 points.", "Between 0.5 and 5 eV, a small sphere of it in water absorbs with its most prominent peak at 4.52 eV, where its cross-section for each volume is 72 μm² per μm³ and ε is −2.6 + 6.1i for the polarisation that absorbs most. The sphere's plasmon needs ε₁ near −3.5 and a small ε₂.", "From 1.79 eV to 2.10 eV, ε₁ is negative for one polarisation and positive for another, and that is the widest of several such stretches. But to count as hyperbolic it has to be larger in size than ε₂ in both, and no such range is 0.05 eV wide. Within that stretch it comes nearest at 1.87 eV, where ε is 2.1 + 26i across c and −2.2 + 27i along c."]}, "run_times": {"this_property": ["r²SCAN single point with independent-particle optics (4 atoms, 648 k-points, 324-point k-mesh for the optics, 62 bands, k·p interpolation between the k-points): 31 s on 4 vCPUs (AMD EPYC)."]}}